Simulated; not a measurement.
{"formula": "KS2O3", "space_group": "Cc", "property": "band gap under pressure", "method": {"name": "r²SCAN, from cells of slightly less and more volume with the shape and atoms relaxed, at 0 K", "program": "dft", "known_error": "In our tests of r²SCAN on nine mostly stiff crystals without moments, the gap's dE/d ln V was on average 1.0 eV from the measured one and its dE/dP 7 meV per GPa, though a soft crystal's error per GPa can be many times that."}, "notes": ["The remaining notes are on the crystal's structure and ground state.", "The gap in r²SCAN is typically 20 to 30% too narrow, by our tests."], "caution": "Some of these results are doubtful; see the notes after them.", "values": {"gap_slope_with_pressure_meV_per_GPa": -97.1, "gap_slope_with_log_volume_eV": 1.58, "least_direct_gap_slope_with_log_volume_eV": 1.71, "hydrostatic_bulk_modulus_GPa": 16.3}, "structure": {"cell": {"a": 22.225, "b": 8.005, "c": 10.137, "beta": 102.48}, "sites": [["K", "4a", 0, 0.0725, 0], ["K", "4a", 0.1551, 0.4118, 0.0613], ["K", "4a", 0.2053, 0.1151, 0.6763], ["K", "4a", 0.2918, 0.3453, 0.3906], ["S", "4a", 0.0099, 0.4468, 0.1759], ["S", "4a", 0.0319, 0.3104, 0.3458], ["S", "4a", 0.0551, 0.3165, 0.7326], ["S", "4a", 0.1188, 0.1941, 0.3451], ["S", "4a", 0.2727, 0.1699, 0.0069], ["S", "4a", 0.3639, 0.3707, 0.7187], ["S", "4a", 0.3688, 0.2108, 0.023], ["S", "4a", 0.3783, 0.1429, 0.8372], ["O", "4a", 0.0136, 0.1993, 0.6497], ["O", "4a", 0.0585, 0.3012, 0.877], ["O", "4a", 0.1153, 0.3315, 0.6979], ["O", "4a", 0.1162, 0.058, 0.4388], ["O", "4a", 0.1179, 0.1438, 0.2062], ["O", "4a", 0.1674, 0.3167, 0.3959], ["O", "4a", 0.2405, 0.299, 0.9168], ["O", "4a", 0.2595, 0.0012, 0.9537], ["O", "4a", 0.2656, 0.1891, 0.1463], ["O", "4a", 0.2972, 0.3908, 0.6711], ["O", "4a", 0.3917, 0.5041, 0.8089], ["O", "4a", 0.395, 0.3293, 0.6102]], "relaxed_in": "r²SCAN", "starting_structure": "a measured one from the Crystallography Open Database"}, "ground_state": {"method": "r²SCAN", "program": "dft", "energy_above_hull_meV_per_atom": 39, "band_gap_eV": 4.16, "magnetic_order": "none"}, "notes_on_the_results": {"notes": ["With 2% less and more volume (steps of 0.02 in ln V), and the shape and atoms relaxed, the pressure changes by +0.35 and −0.30 GPa, which is a bulk modulus of 16.3 GPa. Each 1% of volume changes a by 0.24%, b by 0.51% and c by 0.20%, and the angles too.", "The r²SCAN gap changes by −34 meV when squeezed and by +29 meV when stretched, so dE/d ln V is 1.58 eV and dE/dP is −97.1 meV per GPa.", "The least direct gap changes by −36 meV when squeezed and by +32 meV when stretched, so its dE/d ln V is 1.71 eV and its dE/dP is −105.2 meV per GPa.", "Its elastic constants didn't settle whether the structure is mechanically stable, and these results are for it with its symmetry kept."]}, "run_times": {"this_property": ["r²SCAN relaxation in a fixed cell, 7 runs (48 atoms, 50 k-points): from 2.6 min (5 steps) to 4.9 min (8 steps) on 16 vCPUs (Intel Xeon), summing to 26 min.", "r²SCAN single point with band energies, 3 runs (48 atoms, 15 k-points, bands at 32 k-points): 58 to 64 s each on 16 vCPUs (Intel Xeon), summing to 3.0 min.", "Together these used 7.6 vCPU-hours."]}}